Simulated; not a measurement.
{"title": "On bare rutile SnO₂(110), one Sn atom takes 2 Me₂amd", "sort": "removal by an acid", "process": "A model of a step in thermal atomic layer etching. Materials and reagents are varied systematically, so this pair needn't be a known or workable etch.", "surface": "bare rutile SnO₂(110). The reacting atom is one of the top Sn atoms, chosen for its low coordination. It starts with 5 O as neighbours.", "notation": "Each energy is that of its equation's right side less the left, so it's negative where energy is released. What isn't in square brackets is a gas. Me₂amd is N,N'-dimethylacetamidinate.", "series": [{"series": "On oxides, a metal atom takes 2 Me₂amd", "what_changes": "the surface", "here": "bare rutile SnO₂(110)"}, {"series": "On the (110) face of a rutile dioxide, a metal atom takes 2 Me₂amd", "what_changes": "the compound", "here": "SnO₂"}, {"series": "On bare rutile SnO₂(110), one Sn atom takes 2 of an anionic ligand", "what_changes": "the ligand", "here": "Me₂amd"}, {"series": "On bare rutile SnO₂(110), one Sn atom takes one Me₂amd after another", "what_changes": "their number", "here": 2}], "method": {"slab": "The slab was cut from the bulk crystal, with 4 trilayers, of which the lowest 2 are held. Its back is bare and relaxed. For this record DFT relaxed all but the 72 held atoms of the slab's 144 (Sn₄₈O₉₆), in a periodic cell of 11.71 by 11.71 Å at 70° (1.29 nm²) that is 32.5 Å high.", "dft": "Plane-wave PAW DFT in our DFT code, with a cutoff of 570 eV (around which the plane waves fade out), the Γ point alone, Gaussian smearing of 0.02 eV and a dipole correction. Each gas is one molecule in a box, at the same cutoff. Structures were converged on r²SCAN+rVV10's own forces, to 0.03 eV/Å unless a doubt says otherwise, by our optimiser, in which a learned potential only chooses the next point. Each energy is then a single point with a search for lower electronic states, magnetic ones included. The values in HSE06-D3(BJ), rev-vdW-DF2, RPBE and ωB97M-V are such single points on r²SCAN+rVV10's structures, and not those methods' own minima or saddles. RPBE has no dispersion term, so can put a state that dispersion binds, as it does a large adsorbed molecule, far too high.", "search": "Each changed surface was searched with the potential PET-MAD-S 1.6, learned from r²SCAN without spin, with D3(BJ) added, in 432 to 480 relaxations from random starts, short hot dynamics, ligands placed anew, hops of anions and hops of protons. Only forms in which every ligand is whole and bonded to the reacting atom, and no other metal atom has moved by over 1.6 Å, were counted. Those counts include a deeper search, from new starts and with more moves of anions, for the surface with 1 Me₂amd on its Sn atom and 1 H on its O atoms and the surface with 2 Me₂amd on its Sn atom and 2 H on its O atoms. Molecules' shapes and spins were searched with the learned potential OrbMol-v2. DFT relaxed the lowest one or few of each, and its own lowest is given. A lower form may exist."}, "known_errors": ["This sort missed our check against whether acetylacetone etches oxide powders continuously, a little or not at all, which tests only an order. Over 9 cases, the energy of an atom's whole removal from one flat face in r²SCAN+rVV10 put 7 of 20 like pairs (35%) in the measured order, where the mark was 75% and chance gives 50%. So these energies alone don't tell which oxides an acid etches. No other acid was tested. Split afterwards, 4 of 6 pairs of one valence were right, but only 3 of the other 14. The likely reason is that these energies lack the entropy of the gas that is used up, and so favour a metal that takes more ligands.", "A search with twice the effort and another seed led DFT to a form of one of the changed surfaces over 0.1 eV lower in 11 of 46 repeated cases (by up to 1.33 eV). Those repeats were made without any deeper search. On halides, slabs with 1.5 to 2.1 times the atoms changed 12 cases' energies by 0.076 eV on average (2.1% of their mean size), and by at most 0.22. VASP, on the same structures and where it found the same total moments, changed 26 cases' energies by 0.035 eV on average (1.3% of their mean size), and by at most 0.18. A finer k-mesh changed 24 cases' energies by 0.007 eV on average (0.2% of their mean size), and by at most 0.08.", "With two or more ligands on the atom, one search alone can miss a far lower form. ", "Molecules and crystals passed our check of the changes between like cases, against measured or tabulated enthalpies, which include the vibrations that these energies lack. r²SCAN+rVV10's mean errors, with their shares of the enthalpies' mean size, were 0.17 eV (5%) for 19 sublimations of halides, 0.10 eV (9%) for 13 gaseous dimers and adducts, 0.31 eV (33%) for 9 gas reactions that each exchange two to four F for Cl (half of it from InF₃ alone) and 0.33 eV (35%) for 4 reactions that form gaseous acetylacetonates. In the first two groups its values mostly lie above the enthalpies. On r²SCAN+rVV10's structures the four shares were 4, 8, 50 and 52% in HSE06-D3(BJ); 11, 10, 39 and 46% in rev-vdW-DF2; 43, 42, 41 and 53% in RPBE; 4, 5, 35 and 24% in ωB97M-V.", "Energies are electronic ones, extrapolated to no smearing, with no zero-point, thermal or entropy terms and no spin–orbit coupling. They hold for this slab and coverage, and the slab's size wasn't varied for this case.", "These are differences between minima. No barrier was calculated, nor any decomposition of the ligands, and each gas is the one written molecule, though some would condense or form larger ones."], "doubts": ["Binding on this face changes with the number of layers. On the bare slab, split water is bound about 0.1 eV (6%) more weakly than with five or six."], "values": [{"quantity": "energy to take up the last ligand from its acid", "definition": "[the surface with 1 Me₂amd on its Sn atom and 1 H on its O atoms] + H(Me₂amd) → [the surface with 2 Me₂amd on its Sn atom and 2 H on its O atoms]", "eV": {"r²SCAN+rVV10": -0.64, "HSE06-D3(BJ)": -0.48, "rev-vdW-DF2": -0.38, "RPBE": 1.4}, "agreement": "The 3 methods with dispersion agree on the sign, and span 0.26 eV, or 41% of r²SCAN+rVV10's value. RPBE, without dispersion, has the opposite sign to r²SCAN+rVV10."}], "notes": ["In the search for the surface with 1 Me₂amd on its Sn atom and 1 H on its O atoms, the learned potential met a form 1.01 eV below its own lowest, in which a ligand broke up or bonded to another atom than a metal's, and which DFT didn't calculate. That form was passed over, so the state may be metastable.", "In the search for the surface with 2 Me₂amd on its Sn atom and 2 H on its O atoms, the learned potential met a form 2.25 eV below its own lowest, in which a ligand broke up or bonded to another atom than a metal's, and which DFT didn't calculate. That form was passed over, so the state may be metastable."], "states": {"about": "All of these are r²SCAN+rVV10's, unless a key names another method. An atom's number is its place in the cell, and a bonded neighbour is any atom within about 1.3 times the sum of the covalent radii. A slab's gap and edges are those of the whole thin slab at its k-points, surface states and underside included, so they aren't the material's own. The dipole is the whole cell's, and is positive where its positive end is on top. Numbers differ from state to state. Positions are those of the reacting atom, its ligands and their bonded neighbours, or of the atoms around a vacancy, with the vacuum along +z.", "each": [{"state": "the starting surface", "formula": "Sn₄₈O₉₆", "bonded_neighbours_Å": {"Sn116": "O104 1.98, O127 2.05, O128 2.05, O134 2.05, O133 2.05"}, "bonds_that_tie_it_to_the_surface_Å": {"Sn116": [1.98, 2.05, 2.05, 2.05, 2.05]}, "bader_charges_e": {"Sn116": 2.53}, "gap_eV": {"r²SCAN+rVV10": 1.44, "HSE06-D3(BJ)": 2.43}, "band_edges_from_the_vacuum_eV": {"r²SCAN+rVV10": {"highest_filled": -7.84, "lowest_empty": -6.4}, "HSE06-D3(BJ)": {"highest_filled": -8.65, "lowest_empty": -6.22}}, "dipole_e_Å": -0.02, "positions_Å": "O104 12.41 4.58 15.33; Sn116 12.40 4.58 17.31; O127 10.38 4.69 17.60; O128 13.00 6.52 17.60; O133 11.81 2.64 17.60; O134 14.43 4.48 17.60"}, {"state": "the surface with 1 Me₂amd on its Sn atom and 1 H on its O atoms", "formula": "Sn₄₈C₄H₁₀N₂O₉₆", "other_starts_relaxed_by_dft_lie_higher_by_eV": [0.08, 0.11], "bonded_neighbours_Å": {"Sn116": "O128 2.04, O134 2.06, O104 2.06, O127 2.08, O133 2.10, N145 2.16", "H160": "O140 0.97"}, "bonds_that_tie_it_to_the_surface_Å": {"Sn116": [2.04, 2.06, 2.06, 2.08, 2.1]}, "ligands'_bonds_to_metal_atoms_Å": ["Me₂amd: N145–Sn116 2.16, N149–Sn117 2.15"], "rise_from_its_starting_place_Å": 0.13, "bader_charges_e": {"Sn116": 2.56, "N145": -1.29, "N149": -1.29, "sum over the ligands": -0.44}, "gap_eV": {"r²SCAN+rVV10": 1.03, "HSE06-D3(BJ)": 1.82}, "dipole_e_Å": 0.99}, {"state": "the surface with 2 Me₂amd on its Sn atom and 2 H on its O atoms", "formula": "Sn₄₈C₈H₂₀N₄O₉₆", "other_starts_relaxed_by_dft_lie_higher_by_eV": [0.07, 0.16], "bonded_neighbours_Å": {"Sn116": "O134 2.04, O127 2.07, O128 2.11, O133 2.15, O104 2.50, N145 2.33, N161 2.34", "H160": "O139 0.97", "H176": "O142 0.96"}, "bonds_that_tie_it_to_the_surface_Å": {"Sn116": [2.04, 2.07, 2.11, 2.15, 2.5]}, "ligands'_bonds_to_metal_atoms_Å": ["Me₂amd: N145–Sn116 2.33, N149–Sn117 2.14", "Me₂amd: N161–Sn116 2.34, N165–Sn115 2.19"], "rise_from_its_starting_place_Å": 0.65, "bader_charges_e": {"Sn116": 2.52, "N145": -1.28, "N149": -1.29, "N161": -1.27, "N165": -1.29, "sum over the ligands": -1.03}, "gap_eV": {"r²SCAN+rVV10": 0.77, "HSE06-D3(BJ)": 1.55}, "band_edges_from_the_vacuum_eV": {"r²SCAN+rVV10": {"highest_filled": -4.89, "lowest_empty": -4.12}, "HSE06-D3(BJ)": {"highest_filled": -5.44, "lowest_empty": -3.9}}, "dipole_e_Å": 1.57, "positions_Å": "O104 12.39 4.58 15.46; Sn115 9.84 2.75 17.48; Sn116 12.40 4.60 17.96; Sn117 14.97 6.41 17.50; O127 10.36 4.74 17.70; O128 12.94 6.54 17.30; O133 11.86 2.62 17.35; O134 14.41 4.42 17.65; O139 11.70 0.01 18.89; O142 7.83 5.53 18.92; N145 12.59 5.93 19.87; C146 11.44 5.89 20.77; C147 13.66 6.57 20.29; C148 13.60 7.32 21.60; N149 14.83 6.55 19.63; C150 16.01 7.07 20.31; H151 11.69 5.41 21.73; H152 11.02 6.87 20.95; H153 10.65 5.30 20.30; H154 12.61 7.73 21.75; H155 13.82 6.65 22.44; H156 14.32 8.13 21.61; H157 16.07 8.17 20.28; H158 16.90 6.66 19.83; H159 16.04 6.75 21.35; H160 11.23 0.67 19.43; N161 12.22 3.31 19.91; C162 13.40 3.40 20.77; C163 11.15 2.72 20.37; C164 11.17 2.15 21.77; N165 10.00 2.59 19.66; C166 8.82 2.07 20.35; H167 14.19 3.94 20.25; H168 13.19 3.93 21.70; H169 13.80 2.41 20.99; H170 12.18 1.84 22.05; H171 10.51 1.30 21.88; H172 10.86 2.91 22.50; H173 8.73 2.48 21.36; H174 7.93 2.38 19.81; H175 8.81 0.98 20.43; H176 8.25 4.97 19.57"}, {"state": "H(Me₂amd)", "formula": "C₄H₁₀N₂", "other_starts_relaxed_by_dft_lie_higher_by_eV": [0.05], "bonded_neighbours_Å": {"H1": "N2 1.00"}, "bader_charges_e": {"H1": 0.39, "N6": -1.24}}]}, "run_times": ["r²SCAN+rVV10 relaxation in our DFT code, with the learned potential PET-MAD choosing the steps, 7 runs (144 to 176 atoms): 69 to 262 s each on 16 vCPUs (AMD EPYC, Intel Xeon).", "r²SCAN+rVV10 single point in our DFT code, with a search for lower electronic states, 7 runs (144 to 176 atoms): 75 to 281 s each on 16 vCPUs (AMD EPYC, Intel Xeon, Intel Xeon 6975P-C).", "search for low forms with the learned potential PET-MAD and D3(BJ), 6 runs (147 to 176 atoms): 1,458 to 4,841 s each on 16 vCPUs (AMD EPYC, Intel Xeon).", "search for low forms with the learned potential PET-MAD and D3(BJ) (144 atoms): 1,638 s on 32 vCPUs (Intel Xeon).", "rev-vdW-DF2 single point in our DFT code, with a search for lower electronic states, 3 runs (144 to 176 atoms): 55 to 201 s each on 16 vCPUs (AMD EPYC, Intel Xeon).", "RPBE single point in our DFT code, with a search for lower electronic states, 3 runs (144 to 176 atoms): 53 to 137 s each on 16 vCPUs (AMD EPYC, Intel Xeon, Intel Xeon 6975P-C).", "HSE06-D3(BJ) single point in our DFT code, with a search for lower electronic states (144 atoms): 14 s on one H200.", "ωB97M-V single point in our DFT code, with a search for lower electronic states (144 atoms): 31 s on one H200.", "HSE06-D3(BJ) single point in our DFT code, with a search for lower electronic states, 2 runs (160 to 176 atoms): 20 to 22 s each on one H100.", "search for a molecule's low forms with the learned potential OrbMol-v2 (16 atoms): 80 s on 8 vCPUs (AMD EPYC).", "r²SCAN+rVV10 relaxation of a molecule in our DFT code, with the learned potential OrbMol-v2 choosing the steps, 2 runs (16 atoms): 28 to 30 s each on 16 vCPUs (AMD EPYC).", "r²SCAN+rVV10 single point of a molecule in our DFT code, with a search for lower electronic states, 2 runs (16 atoms): 45 to 47 s each on 8 vCPUs (AMD EPYC).", "rev-vdW-DF2 single point of a molecule in our DFT code, with a search for lower electronic states (16 atoms): 47 s on 8 vCPUs (AMD EPYC).", "RPBE single point of a molecule in our DFT code, with a search for lower electronic states (16 atoms): 29 s on 8 vCPUs (AMD EPYC).", "HSE06-D3(BJ) single point of a molecule in our DFT code, with a search for lower electronic states (16 atoms): 27 s on 16 vCPUs (AMD EPYC).", "ωB97M-V single point of a molecule in our DFT code, with a search for lower electronic states (16 atoms): 129 s on 16 vCPUs (AMD EPYC)."]}